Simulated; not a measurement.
{"formula": "SrMg9Pt2", "space_group": "I4_1/amd", "property": "relaxed structure and formation energy", "method": {"name": "r²SCAN", "program": "our DFT code", "known_error": "On alloys and other crystals with few anions or none in our tests, it missed measured formation enthalpies by 0.05 eV per atom and volumes by 1.5% on average. Its competing phases and elements may have used any of our builds. Put on one zero, their energies agreed within 0.13 meV per atom in nine of ten, but about one magnetic run in fifty ended in another state."}, "notes": ["A learned potential took the relaxation's first steps, and DFT finished it. No distortion of lower symmetry was looked for, except any that an order of spins or orbitals brings, so the crystal may be unstable against one.", "The values with spin–orbit coupling rest on a further run, with no atom moved. All the others leave it out. In our tests on six compounds, our DFT code and VASP differed by 0.01 eV per atom on average in the coupling's effect on the formation energy.", "The hull is built from a list of measured and predicted phases of these elements, in the same method. Most of those were relaxed by a learned potential and then loosely by DFT, which in a few left the potential's cell as it was.", "In our tests the cohesive energies of 22 transition metals missed by 0.4 eV per atom on average, and a compound carries its elements' errors in proportion.", "The states at the Fermi level are averaged over about 0.1 eV.", "A label such as Mg1 counts that element's sites, in the structure's order.", "The formation energy is relative to fcc Sr (ferromagnetic in r²SCAN, unlike the real metal; the moments lower that metal by about 8 meV per Sr atom), hcp Mg and fcc Pt.", "Our list of phases has no other structure of this formula, so none was compared."], "values": {"formation_energy_eV_per_atom": -0.405, "energy_above_hull_meV_per_atom": 39, "cohesive_energy_eV_per_atom": 2.78, "band_gap_eV": 0.0, "states_at_fermi_level_per_eV_per_atom": 0.6, "unenhanced_sommerfeld_coefficient_mJ_per_K2_per_mol_of_atoms": 1.41, "density_g_per_cm3": 4.41, "volume_Å3_per_atom": 21.86, "magnetic_order": "none", "formation_energy_with_spin_orbit_eV_per_atom": -0.395, "band_gap_with_spin_orbit_eV": 0.0, "states_at_fermi_level_with_spin_orbit_per_eV_per_atom": 0.6, "dimensions_of_bonding": 3, "is_polar": false, "nearest_neighbours_Å": {"Mg–Pt": 2.79, "Mg–Mg": 2.88, "Sr–Mg": 3.69}, "neighbours": {"Sr": "18 Mg (8 at 3.69, 2 at 3.83 and 8 at 3.85 Å) and 4 Pt at 4.10 Å", "Mg1": "8 Mg at 3.06 Å, 4 Pt at 3.08 Å and 2 Sr at 3.83 Å", "Mg2": "2 Pt at 2.79 and 2.80 Å, 8 Mg at 2.88 to 3.25 Å and 2 Sr at 3.69 and 3.85 Å", "Pt": "10 Mg (4 at 2.79, 4 at 2.80 and 2 at 3.08 Å) and 2 Sr at 4.10 Å"}, "lowest_mixture_of_other_formulas": [{"formula": "Mg3Pt", "space_group": "P6_3cm", "share_of_atoms": 0.667, "formation_energy_eV_per_atom": -0.62, "structure_is_from": "the Materials Project"}, {"formula": "Sr6Mg23", "space_group": "Fm-3m", "share_of_atoms": 0.22, "formation_energy_eV_per_atom": -0.082, "structure_is_from": "the Materials Project"}, {"formula": "SrMg2", "space_group": "P6_3/mmc", "share_of_atoms": 0.114, "formation_energy_eV_per_atom": -0.111, "structure_is_from": "the Materials Project"}], "energy_above_that_mixture_meV_per_atom": 39}, "structure": {"origin_choice": 2, "cell": {"a": 11.702, "c": 7.662}, "sites": [["Sr", "4a", 0, 0.75, 0.125], ["Mg", "4b", 0, 0.25, 0.375], ["Mg", "32i", 0.1233, 0.0513, 0.1974], ["Pt", "8d", 0, 0, 0.5]], "relaxed_in": "r²SCAN", "before_relaxation": {"source": "a calculated one from the Alexandria database", "space_group": "I4_1/amd", "origin_choice": 2, "cell": {"a": 11.734, "c": 7.719}, "sites": [["Sr", "4a", 0, 0.75, 0.125], ["Mg", "4b", 0, 0.25, 0.375], ["Mg", "32i", 0.123, 0.0515, 0.1958], ["Pt", "8d", 0, 0, 0.5]]}}, "notes_on_the_results": {"notes": ["The relaxed crystal is itself among the listed phases, one from Alexandria.", "No moments survive from a start with parallel spins."]}, "run_times": {"relaxation_and_ground_state": ["The learned potential PET-MAD, first guess at the structure, which DFT may not use (24 atoms): 17 s on 4 vCPUs (AMD EPYC).", "Our DFT code, r²SCAN single point, 2 runs (24 atoms): 18 s (81 k-points, light settings) and 21 s (3×3×3 k-mesh, spin-polarised) on 4 vCPUs.", "Our DFT code, r²SCAN single point, 2 runs (24 atoms): 16 s (81 k-points, spin-polarised, light settings) and 28 s (180 k-points) on 16 vCPUs.", "Our DFT code, r²SCAN relaxation (24 atoms, 96 k-points, 4 steps): 17 s on 16 vCPUs (Intel Xeon).", "Our DFT code, r²SCAN single point with band energies (24 atoms, 96 k-points, bands at 51 k-points): 20 s on 16 vCPUs (Intel Xeon).", "Our DFT code, r²SCAN single point with density of states (24 atoms, 45 k-points, 360-point k-mesh for the density of states): 21 s on 16 vCPUs (AMD EPYC).", "Our DFT code, r²SCAN+SOC single point with density of states (24 atoms, 45 k-points, 360-point k-mesh for the density of states): 42 s on 16 vCPUs (AMD EPYC).", "Together these used 42 vCPU-minutes."]}}